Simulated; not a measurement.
{"fragment": "cyclo[C(CH2CH3)CH2CH2CH2CH2CH2]", "formula": "C8H15", "face": "Ru(10-11)", "about": "Part of a network of reactions for the thermal atomic layer deposition of Ru on itself. The slab was cut from the crystal at rev-vdW-DF2's lattice (a = 2.711, c = 4.276 Å), and is 6.5 Å thick, with its lowest 50% of atoms held. In rev-vdW-DF2 its surface energy is 10% above that of the lowest face that was tried, (0001). In rev-vdW-DF2's tests of this slab with Cl, CO and an adatom, a finer k-mesh than the energies' moved an energy of adsorption by up to 0.02 eV (1.0%), a wider cell (where the site was the same) by 0.008 eV (0.4%), and more held layers by 0.09 eV (4.8%), where the percentages are of those energies' mean size.", "method": "Plane-wave PAW DFT. rev-vdW-DF2 made the structures and vibrations, from starts that learned potentials proposed, and r²SCAN+rVV10, optB88-vdW and RPBE are single points on those structures. optB88-vdW is close kin to rev-vdW-DF2, so their agreement shows little, and RPBE has no dispersion, so it binds large fragments too weakly. A star marks what is adsorbed. Each fragment is alone in its cell on a clean face, where a film that grows is crowded and rough. Energies are electronic, with no zero-point energy unless they say so. The slab is Ru56, with its lowest 28 atoms held, in a cell of 0.93 nm² by 25 Å, with a dipole correction. Its k-mesh is 2×2 shifted for structures and 3×3 for energies, which are extrapolated from a Gaussian smearing of 0.2 eV. Each energy had a search for lower electronic states. rev-vdW-DF2's also tested for a magnet, and the other methods have spin only where it found one. Free molecules and solids were relaxed in rev-vdW-DF2 too, in cells and meshes of their own, and each method has one cutoff for them and the slab. Atoms count as bonded within 1.22 times the sum of their covalent radii plus 0.1 Å, and hollows of different stacking aren't told apart. Wavenumbers are with the slab held still, so by the reduced mass the stretch of a bond to one of its atoms is too low, by up to about half where that atom is much the lighter.", "search": "The learned potential PET-MAD relaxed 112 starts, which were made by docking it at random sites. It then tried 96 changes to the lowest. Another learned potential relaxed 144 more starts. DFT relaxed 5 of the proposed structures.", "known_errors": ["Against 9 binding energies of H, O and small molecules on Ru, Rh and Ir, derived from measurements, the mean absolute error was 0.33 eV (29% of the mean size) in rev-vdW-DF2, 0.49 (43%) in r²SCAN+rVV10, 0.33 (29%) in optB88-vdW and 0.29 (25%) in RPBE. In rev-vdW-DF2, all of them were too strong. RPBE's error is mostly that of NH₃ and two alkanes, which it binds too weakly or not at all. In rev-vdW-DF2, 7 differences between them of over 0.2 eV (0.61 on average) were 25% off, and 100% had the right sign. So rev-vdW-DF2 missed our pass mark (0.2 eV and 25%, with differences under 50% off and 85% right in sign). Trends between faces are barely tested. No measured case had a halogen, a precursor or a large ligand, or was on Mo or a compound.", "A random 75 early fragments were searched again, about three times as hard and from another seed. In rev-vdW-DF2 that found a state over 0.1 eV lower (3% of a mean formation energy) in 6 of them, by at most 0.8 eV. The larger ones among them had had about 50 to 65 starts on PET-MAD, where later ones have 112."], "first_starts_that_became_something_else_on_PET-MAD": {"cyclo[C(CH2CH3)CH2CH2CH2CH2CH]* + H*": 4}, "formation_energy_eV": {"reaction": "8 CH4(g) → cyclo[C(CH2CH3)CH2CH2CH2CH2CH2]* + 8.5 H2(g)", "rev-vdW-DF2": 4.73, "r²SCAN+rVV10": 5.19, "optB88-vdW": 4.77, "RPBE": 7.67, "range": "2.94 eV, 53% of their mean size (0.46 eV without RPBE)", "signs": "agree"}, "in_rev-vdW-DF2": {"bonded": "C to 1 Ru (×2); H to 1 Ru (×2)", "bonds_to_the_slab_Å": {"C5–Ru(s)": [2.37], "H7–Ru(s)": [1.8], "C8–Ru(s)": [2.17], "H11–Ru(s)": [1.95]}, "own_bonds_Å": {"C1–C5": 1.53, "C5–H7": 1.26, "C5–C8": 1.48, "C8–C9": 1.52, "C9–H11": 1.15, "C9–C12": 1.54, "C12–C15": 1.53, "C15–C18": 1.53, "C8–C21": 1.52, "C18–C21": 1.54}, "bader_charge_e": -0.08, "bader_charges_e": {"C1": 0.02, "C5": -0.05, "C8": -0.11, "C9": -0.0, "C12": 0.05, "C15": 0.05, "C18": 0.04, "C21": 0.02}, "work_function_eV": {"clean": 5.2, "with_it": 3.8}, "d_band_centre_of_the_bonded_atoms_when_clean_eV": -1.37, "largest_move_of_a_slab_atom_Å": 0.23, "wavenumbers_cm-1": "47 49 60 107 120 143 178 186 196 288 294 328 401 421 457 480 580 673 690 773 819 850 870 889 920 974 1008 1012 1022 1048 1055 1075 1083 1110 1152 1203 1227 1255 1266 1302 1307 1307 1324 1326 1333 1345 1356 1422 1426 1431 1440 1444 1457 1479 1600 2401 2493 2903 2909 2917 2931 2952 2961 2965 2968 2969 2971 2996 3008", "poses_and_their_eV_above_it_on_the_structures_mesh": [["C to 1 Ru (×2); H to 1 Ru (×2)", 0.0], ["C to 1 Ru; H to 1 Ru", 0.03], ["H to 1 Ru; C to 1 Ru", 0.03], ["H to 1 Ru; C to 1 Ru", 0.05], ["H to 1 Ru (×2); C to 1 Ru", 0.08]], "structure_Å": "C1 0.00 0.00 3.25; H2 -0.19 -0.25 4.31; H3 -0.93 0.37 2.80; H4 0.73 0.82 3.22; C5 0.54 -1.22 2.51; H6 1.51 -1.55 2.92; H7 1.01 -0.70 1.46; C8 -0.34 -2.38 2.22; C9 0.24 -3.73 2.56; H10 1.33 -3.74 2.43; H11 -0.22 -4.57 1.93; C12 -0.13 -4.21 3.98; H13 0.29 -5.22 4.14; H14 0.35 -3.54 4.72; C15 -1.64 -4.20 4.18; H16 -2.11 -4.92 3.48; H17 -1.90 -4.54 5.20; C18 -2.21 -2.81 3.93; H19 -3.31 -2.80 4.02; H20 -1.81 -2.10 4.68; C21 -1.83 -2.30 2.52; H22 -2.23 -1.29 2.35; H23 -2.40 -2.98 1.81; Ru(s) 0.14 -1.68 0.22; Ru(s) 0.12 -4.42 0.01"}, "run_times": ["a search for a fragment's poses with the learned potential PET-MAD (79 atoms): 678 s on 16 vCPUs (AMD EPYC).", "relaxations with a learned potential, and not DFT (79 atoms): 29 s on one shared H100.", "rev-vdW-DF2 relaxation of a slab, 6 runs (56 to 79 atoms): 27 to 230 s each on 16 vCPUs (AMD EPYC).", "rev-vdW-DF2 single point on a slab, with a search for lower electronic states, 4 runs (56 to 79 atoms): 19 to 451 s each on 16 vCPUs (AMD EPYC, Intel Xeon).", "r²SCAN+rVV10 single point on a slab, with a search for lower electronic states, 2 runs (56 to 79 atoms): 107 to 248 s each on 16 vCPUs (AMD EPYC, Intel Xeon).", "optB88-vdW single point on a slab, with a search for lower electronic states, 2 runs (56 to 79 atoms): 68 to 102 s each on 16 vCPUs (AMD EPYC, Intel Xeon).", "RPBE single point on a slab, with a search for lower electronic states, 2 runs (56 to 79 atoms): 29 to 51 s each on 16 vCPUs (AMD EPYC).", "rev-vdW-DF2 force constants of an adsorbate by finite differences in the DFT code, 4 runs (79 atoms): 565 to 1,636 s each on 16 vCPUs (AMD EPYC, Intel Xeon)."]}